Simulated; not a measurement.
{"property": "migration barrier of a dopant or an impurity", "host": "Pt", "host_structure": "fcc", "guest": "Pd", "defect": "Pd on a site of Pt, paired with a vacancy of Pt", "definition": "The highest point of the lowest path that was found on which the guest can travel without end in at least one direction, counted from the defect's lowest form (a form is a relaxed local minimum). As for diffusion in equilibrium, the path needn't pass through that form, though a guest that starts there has to get out of it first. Only paths on which the vacancy stays within 4.0 Å of the guest's site count, so the path has any way that the vacancy needs round the guest as well as their exchange. It leaves out the energy to form the vacancy.", "method": "Plane-wave PAW DFT in our DFT code, on the host's r²SCAN lattice, with the supercell fixed and all atoms free. Forms were relaxed from many starts and joined by climbing-image elastic bands, in r²SCAN at 420 eV, in 108 sites with 2×2×2 k-points. In all it took 7 relaxations and 9 bands in r²SCAN. r²SCAN's barrier is from single points on the deciding structures, at 520 eV with 4×4×4 k-points. It has no spin polarisation. There is no zero-point, thermal, spin–orbit or added dispersion term.", "known_errors": "r²SCAN missed 10 measured activation energies of solutes in Cu and Al by 0.23 eV on average (at worst 0.56 too low). No other host was checked. The search can miss a lower form or path. A second one, with other random starts and twice the effort, moved 3 of 97 barriers by over 0.1 eV. VASP, on the same structures, came within 0.02 eV of 18 r²SCAN barriers of closed-shell defects in hosts with a gap, on average, and 0.11 at worst.", "migration_barrier_eV": {"r2SCAN": 1.18}, "r2SCAN_barrier_is_for_travel": "in all three dimensions", "highest_hop_in_which_the_guest_moves": {"top_over_the_lowest_form_eV": {"r2SCAN": 1.03}, "top_over_its_own_lower_end_in_r2SCAN_as_relaxed_eV": 1.17}, "diffusion_by_thermal_vacancies": {"about": "The activation energy is the formation energy, less the binding (positive if they attract), plus the migration barrier, all in r²SCAN.", "r2SCAN_vacancy_formation_eV": 0.58, "r2SCAN_binding_of_the_lowest_pair_eV": -0.03, "r2SCAN_activation_energy_eV": 1.8}, "directions": {"about": "These are r²SCAN's as relaxed, and those by extent count from form A. Directions and planes are in the conventional cell, and stand for their equivalents, which together may span more dimensions than one path does. All but the lowest had a lighter search, and so are upper bounds.", "r2SCAN_barriers_by_extent_of_travel_eV": {"in all three dimensions": 1.39}}, "path": {"about": "Structures and energies here are r²SCAN's as relaxed, before the final single points, and energies count from form A. A letter stands for all of a form's copies by symmetry, and a hop may be taken either way. Up to five of the lowest forms are listed, with those on the path. Other atoms than those named may lie well off their sites.", "forms": {"A": {"r2SCAN_energy_eV": 0.0, "is": "Pd on a site of Pt, with a site of Pt empty 3.9 Å from its own. Nearest to the guest are 12 Pt at 2.76 to 2.79 Å."}, "B": {"r2SCAN_energy_eV": 0.03, "is": "Pd on a site of Pt, with a site of Pt empty 2.8 Å from its own. Nearest to the guest are 11 Pt at 2.72 to 2.86 Å."}}, "hops": [{"hop": 1, "between": ["B", "A"], "largest_moves": "Pt by 2.6 Å", "r2SCAN_energies_along_it_eV": [0.03, 0.35, 1.1, 1.39, 1.03, 0.29, 0.0], "is_the_highest": true}, {"hop": 2, "between": ["B", "B"], "largest_moves": "Pd by 2.6 Å", "r2SCAN_energies_along_it_eV": [0.03, 0.29, 0.99, 1.2, 0.99, 0.29, 0.03]}], "a_sequence_of_hops_that_repeats": [1, 2, 1], "at_the_highest_saddle": "Nearest to the guest are 12 Pt at 2.72 to 2.95 Å."}, "r2SCAN_as_relaxed_by_sites_in_the_supercell_eV": {"108": 1.39}, "structures": {"about": "The cells are the host's r²SCAN ones. The atoms are those within 4.5 Å of the guest, in Å from it, as r²SCAN relaxed them. The saddle needn't lie beside the lowest form.", "space_group": "Fm-3m (225)", "conventional_cell_ang": [[3.94, 0.0, 0.0], [0.0, 3.94, 0.0], [0.0, 0.0, 3.94]], "supercell_ang": [[0.0, 0.0, 11.82], [11.82, 0.0, 0.0], [0.0, 11.82, 0.0]], "lowest_form": ["Pd 0.00 0.00 0.00", "Pt -0.01 -1.95 -1.95", "Pt -0.01 -1.95 1.95", "Pt -0.01 1.95 1.95", "Pt -0.02 1.95 -1.95", "Pt -2.01 -1.92 0.00", "Pt -2.01 1.92 0.00", "Pt -2.01 0.00 1.92", "Pt -2.01 0.00 -1.92", "Pt 1.97 1.97 0.00", "Pt 1.97 -1.97 0.00", "Pt 1.97 0.00 -1.97", "Pt 1.97 0.00 1.97", "Pt 0.01 -3.94 0.00", "Pt 0.01 0.00 -3.94", "Pt 0.01 3.94 0.00", "Pt 0.01 0.00 3.94", "Pt 3.95 0.00 0.00"], "highest_saddle": ["Pd 0.00 0.00 0.00", "Pt -0.07 1.87 1.97", "Pt -0.07 1.87 -1.97", "Pt 1.93 -1.92 0.00", "Pt -2.06 1.86 0.00", "Pt 1.83 -0.10 -2.12", "Pt 1.83 -0.10 2.12", "Pt -0.10 -2.03 -1.95", "Pt -0.10 -2.03 1.95", "Pt -2.07 -0.07 1.95", "Pt -2.07 -0.07 -1.95", "Pt -2.07 -2.02 0.00", "Pt 2.81 0.90 0.00", "Pt -0.04 3.76 0.00", "Pt -0.16 -0.09 -3.97", "Pt -0.16 -0.09 3.97", "Pt -0.08 -4.00 0.00", "Pt -4.08 -0.07 0.00"]}, "warnings_in_any_run_including_those_set_aside": {"cutoff_below_recommended": "The cutoff of 420 eV is below the recommended 500 eV."}, "run_times": ["a stretch of the search, which is many r²SCAN relaxations and elastic bands, in our DFT code, 2 runs (107 atoms): 2,883 to 6,235 s each on 16 vCPUs (AMD EPYC).", "r²SCAN single point, at the higher cutoff and on the finer mesh, in our DFT code, 5 runs (107 atoms): 672 to 1,009 s each on 16 vCPUs (AMD EPYC).", "r²SCAN relaxation and single point of a cell without the pair, in our DFT code, 3 runs (107 to 108 atoms): 673 to 976 s each on 16 vCPUs (AMD EPYC)."]}